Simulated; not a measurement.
{"fragment": "CH3NH2", "formula": "CH5N", "face": "Ru(10-11)", "about": "Part of a network of reactions for the thermal atomic layer deposition of Ru on itself. The slab was cut from the crystal at rev-vdW-DF2's lattice (a = 2.711, c = 4.276 Å), and is 6.5 Å thick, with its lowest 50% of atoms held. In rev-vdW-DF2 its surface energy is 10% above that of the lowest face that was tried, (0001). In rev-vdW-DF2's tests of this slab with Cl, CO and an adatom, a finer k-mesh than the energies' moved an energy of adsorption by up to 0.02 eV (1.0%), a wider cell (where the site was the same) by 0.008 eV (0.4%), and more held layers by 0.09 eV (4.8%), where the percentages are of those energies' mean size.", "method": "Plane-wave PAW DFT. rev-vdW-DF2 made the structures and vibrations, from starts that learned potentials proposed, and r²SCAN+rVV10, optB88-vdW and RPBE are single points on those structures. optB88-vdW is close kin to rev-vdW-DF2, so their agreement shows little, and RPBE has no dispersion, so it binds large fragments too weakly. A star marks what is adsorbed. Each fragment is alone in its cell on a clean face, where a film that grows is crowded and rough. Energies are electronic, with no zero-point energy unless they say so. The slab is Ru56, with its lowest 28 atoms held, in a cell of 0.93 nm² by 25 Å, with a dipole correction. Its k-mesh is 2×2 shifted for structures and 3×3 for energies, which are extrapolated from a Gaussian smearing of 0.2 eV. Each energy had a search for lower electronic states. rev-vdW-DF2's also tested for a magnet, and the other methods have spin only where it found one. Free molecules and solids were relaxed in rev-vdW-DF2 too, in cells and meshes of their own, and each method has one cutoff for them and the slab. Atoms count as bonded within 1.22 times the sum of their covalent radii plus 0.1 Å, and hollows of different stacking aren't told apart. Wavenumbers are with the slab held still, so by the reduced mass the stretch of a bond to one of its atoms is too low, by up to about half where that atom is much the lighter.", "search": "The learned potential PET-MAD relaxed 40 starts, which were made by docking it at random sites. It then tried 16 changes to the lowest. Another learned potential relaxed 96 more starts. DFT relaxed 4 of the proposed structures.", "known_errors": ["Against 9 binding energies of H, O and small molecules on Ru, Rh and Ir, derived from measurements, the mean absolute error was 0.33 eV (29% of the mean size) in rev-vdW-DF2, 0.49 (43%) in r²SCAN+rVV10, 0.33 (29%) in optB88-vdW and 0.29 (25%) in RPBE. In rev-vdW-DF2, all of them were too strong. RPBE's error is mostly that of NH₃ and two alkanes, which it binds too weakly or not at all. In rev-vdW-DF2, 7 differences between them of over 0.2 eV (0.61 on average) were 25% off, and 100% had the right sign. So rev-vdW-DF2 missed our pass mark (0.2 eV and 25%, with differences under 50% off and 85% right in sign). Trends between faces are barely tested. No measured case had a halogen, a precursor or a large ligand, or was on Mo or a compound.", "A random 75 early fragments were searched again, about three times as hard and from another seed. In rev-vdW-DF2 that found a state over 0.1 eV lower (3% of a mean formation energy) in 6 of them, by at most 0.8 eV. The larger ones among them had had about 50 to 65 starts on PET-MAD, where later ones have 112."], "adsorption_energy_eV": {"reaction": "CH3NH2(g) → CH3NH2*", "rev-vdW-DF2": -1.42, "r²SCAN+rVV10": -1.56, "optB88-vdW": -1.44, "RPBE": -0.74, "range": "0.82 eV, 64% of their mean size (0.14 eV without RPBE)", "signs": "agree"}, "formation_energy_eV": {"reaction": "CH4(g) + NH3(g) → CH3NH2* + H2(g)", "rev-vdW-DF2": -0.39, "r²SCAN+rVV10": -0.42, "optB88-vdW": -0.41, "RPBE": 0.42, "range": "0.84 eV, 205% of their mean size (0.03 eV without RPBE)", "signs": "differ, but only by RPBE's"}, "desorption": {"about": "Whole, by detailed balance with an ideal gas, assuming that every collision sticks with no barrier, on 15 sites a nm². It may react sooner. The adsorbate's atoms vibrate harmonically on a rigid slab, with imaginary modes and those under 50 cm⁻¹ raised to that, which understates the entropy of what is loosely bound.", "°C": [200, 300, 400], "rev-vdW-DF2_zero_point_change_on_adsorbing_eV": 0.08, "free_energy_of_adsorption_at_10_Pa_eV": {"rev-vdW-DF2": [-0.19, 0.05, 0.29], "r²SCAN+rVV10": [-0.33, -0.09, 0.15], "optB88-vdW": [-0.2, 0.04, 0.27], "RPBE": [0.5, 0.74, 0.97]}, "log10_rate_constant_per_s": {"rev-vdW-DF2": [2.2, 4.6, 6.2], "r²SCAN+rVV10": [0.7, 3.3, 5.2], "optB88-vdW": [2.0, 4.4, 6.1], "RPBE": [9.5, 10.6, 11.4], "range": [8.8, 7.3, 6.2], "range_without_RPBE": [1.5, 1.3, 1.0]}}, "in_rev-vdW-DF2": {"bonded": "N to 1 Ru", "bonds_to_the_slab_Å": {"N5–Ru(s)": [2.19]}, "own_bonds_Å": {"C1–H2": 1.1, "C1–H3": 1.1, "C1–H4": 1.1, "C1–N5": 1.48, "N5–H6": 1.03, "N5–H7": 1.03}, "bader_charge_e": 0.13, "bader_charges_e": {"C1": 0.3, "H2": 0.01, "H3": 0.02, "H4": 0.04, "N5": -0.98, "H6": 0.37, "H7": 0.37}, "work_function_eV": {"clean": 5.2, "with_it": 4.12}, "d_band_centre_of_the_bonded_atoms_when_clean_eV": -1.37, "largest_move_of_a_slab_atom_Å": 0.09, "wavenumbers_cm-1": "44 72 79 200 236 356 551 963 969 997 1166 1284 1393 1433 1441 1570 2919 2983 3031 3334 3402", "structure_Å": "C1 0.00 0.00 3.00; H2 -0.08 0.14 4.09; H3 -0.59 -0.88 2.71; H4 1.05 -0.17 2.72; N5 -0.51 1.18 2.27; H6 -1.48 1.37 2.53; H7 0.04 2.02 2.52; Ru(s) -0.51 1.16 0.08"}, "run_times": ["a search for a fragment's poses with the learned potential PET-MAD (63 atoms): 154 s on 16 vCPUs (AMD EPYC).", "relaxations with a learned potential, and not DFT (63 atoms): 11 s on one shared H100.", "rev-vdW-DF2 relaxation of a slab, 5 runs (56 to 63 atoms): 27 to 452 s each on 16 vCPUs (AMD EPYC, Intel Xeon).", "rev-vdW-DF2 single point on a slab, with a search for lower electronic states, 3 runs (56 to 63 atoms): 19 to 386 s each on 16 vCPUs (AMD EPYC, Intel Xeon).", "r²SCAN+rVV10 single point on a slab, with a search for lower electronic states, 2 runs (56 to 63 atoms): 107 to 141 s each on 16 vCPUs (AMD EPYC).", "optB88-vdW single point on a slab, with a search for lower electronic states, 2 runs (56 to 63 atoms): 68 to 123 s each on 16 vCPUs (Intel Xeon).", "RPBE single point on a slab, with a search for lower electronic states, 2 runs (56 to 63 atoms): 29 to 55 s each on 16 vCPUs (AMD EPYC, Intel Xeon).", "rev-vdW-DF2 force constants of an adsorbate by finite differences in the DFT code, 2 runs (63 atoms): 389 to 469 s each on 16 vCPUs (Intel Xeon)."]}